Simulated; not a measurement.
{"formula": "EuP5O14", "space_group": "P2_1/c", "property": "orbital make-up of the electronic states", "method": {"name": "r²SCAN, with Löwdin's projections of the states", "program": "our DFT code", "known_error": "In our tests on 61 crystals, our DFT code and VASP agreed within 0.05 eV on a centre and 1 point on a share nine times in ten, but another choice of orbitals often changes a share by 10 to 60% of itself, and typically moves a centre by 0.1 eV, or by 0.3 for an early metal's d and 0.7 for a metal's p."}, "notes": ["Our DFT code projects the states on free atoms' orbitals, made orthogonal by Löwdin's method, and our own script averages over energy, so counts and shares are approximate.", "A shell's centre is the mean energy of the middle 80% of its filled states, over all its element's atoms, and its marks are the means around their 10% and 90% points. Its count includes its share of the bonds, so a formally empty shell has one too.", "Energies are from the valence-band top, and states are counted down to −12 eV. A shell may have gaps between its marks, so its centre is a mean and needn't be a level. Weight in a distant band can pull a mark far out, and the centre too.", "The shares of the highest filled and the lowest empty state are means over any states that are degenerate with them. Those within 0.3 eV can differ, since a flatter band nearby can outweigh that state.", "The rest of the states lies in shells that aren't named, such as most elements' outer s, or in no orbital, as between the atoms. Most metals' empty p shells aren't projected on, so their neighbours' counts and shares take in part of that weight.", "The d shell of Eu is wide enough to take in part of the neighbours' states, so its weight in the filled states can be too high.", "These states are calculated without spin–orbit coupling, which would split Eu 4f.", "The remaining notes are on the crystal's structure and ground state.", "r²SCAN puts Eu's filled 4f levels too high, which narrows the gap of a compound of divalent Eu or closes it, and its volume can be 5% too small. It also binds trivalent Eu too weakly, by about 0.6 eV for each Eu atom beyond its usual error, in our test against measurement.", "Beside the open 4f shell of trivalent Ce, Eu or Yb, the gap in r²SCAN usually opens at the 4f levels, and was 4 to 8 times too narrow in our tests on five oxides.", "r²SCAN can choose the wrong magnetic order, or give one to a crystal that really has none."], "caution": "Some of these results are doubtful; see the notes after them.", "values": {"filled_shells": {"Eu 5d": {"electrons_per_atom": 1.1, "centre_eV": -3.68, "lower_mark_eV": -5.8, "upper_mark_eV": -1.4}, "Eu 4f": {"electrons_per_atom": 6.1, "centre_eV": -0.86, "lower_mark_eV": -1.7, "upper_mark_eV": -0.3}, "P 3p": {"electrons_per_atom": 1.1, "centre_eV": -5.98, "lower_mark_eV": -10.2, "upper_mark_eV": -1.8}, "O 2p": {"electrons_per_atom": 4.9, "centre_eV": -3.08, "lower_mark_eV": -7.5, "upper_mark_eV": -0.6}}, "shares_within_0.3_eV_of_the_valence_band_top_percent": {"O 2p": 69, "Eu 4f": 28, "P 3p": 1, "the rest": 2}, "shares_within_0.3_eV_of_the_conduction_band_bottom_percent": {"Eu 4f": 91, "O 2p": 7, "the rest": 2}, "shares_of_the_highest_filled_state_percent": {"O 2p": 88, "Eu 4f": 9, "P 3p": 1, "the rest": 2}, "shares_of_the_lowest_empty_state_percent": {"Eu 4f": 93, "O 2p": 5, "the rest": 1}, "other_spins_edge_below_the_valence_band_top_eV": 0.08, "other_spins_edge_above_the_conduction_band_bottom_eV": 3.8, "top_and_bottom_have_opposite_spins": false}, "structure": {"cell": {"a": 8.758, "b": 8.965, "c": 12.974, "beta": 90.61}, "sites": [["Eu", "4e", 0.2214, 0.1894, 0.0016], ["P", "4e", 0.0106, 0.5081, 0.7027], ["P", "4e", 0.1843, 0.7451, 0.4998], ["P", "4e", 0.2518, 0.5468, 0.165], ["P", "4e", 0.276, 0.5518, 0.836], ["P", "4e", 0.4915, 0.0031, 0.8272], ["O", "4e", 0.0304, 0.6865, 0.9926], ["O", "4e", 0.0839, 0.1202, 0.8517], ["O", "4e", 0.0864, 0.5673, 0.2067], ["O", "4e", 0.0884, 0.1156, 0.1495], ["O", "4e", 0.1332, 0.6015, 0.77], ["O", "4e", 0.2084, 0.5823, 0.4983], ["O", "4e", 0.267, 0.0964, 0.3827], ["O", "4e", 0.2736, 0.6936, 0.1014], ["O", "4e", 0.2799, 0.0917, 0.6084], ["O", "4e", 0.2951, 0.6847, 0.9131], ["O", "4e", 0.3596, 0.5792, 0.259], ["O", "4e", 0.4154, 0.5828, 0.7649], ["O", "4e", 0.4161, 0.1155, 0.1241], ["O", "4e", 0.4219, 0.1236, 0.8884]], "relaxed_in": "r²SCAN", "starting_structure": "a calculated one from the Materials Project"}, "ground_state": {"method": "r²SCAN", "program": "our DFT code", "energy_above_hull_meV_per_atom": 0, "magnetic_order": "ferromagnetic", "kind_of_order_is_decided_in_this_method": false}, "notes_on_the_results": {"notes": ["What a shell has below the lowest energy that is counted, as in the 2s bands of N, O and F, is left out, so its count can be short. That limit may run through a band here, so the marks and centres of P 3p may depend on it.", "The remaining notes are on the crystal's structure and ground state.", "Learned potentials relaxed some other structures of this formula and put them higher, and DFT didn't calculate them, so one may still be lower.", "Its Eu has a moment of about 6 μB, which marks it as trivalent, or nearly so. The real trivalent ion has no moment in its ground state, since its orbital moment, which is left out here, cancels its spin. r²SCAN also puts its one empty majority-spin 4f level at or just above the Fermi level, which closes any real gap or makes it far too narrow.", "The magnetic order is undecided, since the lowest states are too close to rank with confidence."]}, "run_times": {"this_property": ["Our DFT code, r²SCAN single point with density of states (80 atoms, 48 k-points, 245-point k-mesh for the density of states, spin-polarised): 34 min on 16 vCPUs (Intel Xeon)."]}}